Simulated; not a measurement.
{"formula": "Hg2ZnS3", "space_group": "P3m1", "property": "pair of antisites", "of": {"defect": "Hg and Zn on each other's sites", "charge": 0}, "method": {"name": "r²SCAN supercell, relaxed in a fixed cell", "program": "dft", "known_error": "It wasn't checked against measurement; in our tests larger cells changed it by up to 0.52 eV, and may change it by more where the two atoms aren't neighbours or leave their sites."}, "notes": ["Two nearby atoms of unlike elements, from among Hg and Zn, were exchanged in a supercell of 72 atoms that repeats every 10.1 Å, and all atoms were relaxed in the fixed cell.", "Only the neutral defect was calculated, though in a crystal with a gap a charged one may cost less.", "An element's sites are numbered in the order in which the structure lists them.", "The values leave out spin–orbit coupling."], "caution": "The crystal's structure or ground state is in some doubt; see the notes after the results.", "structure": {"cell": {"a": 4.041, "c": 10.07}, "sites": [["Hg", "1a", 0, 0, 0], ["Hg", "1b", "1/3", "2/3", 0.3522], ["Zn", "1c", "2/3", "1/3", 0.67], ["S", "1a", 0, 0, 0.2503], ["S", "1b", "1/3", "2/3", 0.6041], ["S", "1c", "2/3", "1/3", 0.9]], "relaxed_in": "r²SCAN", "starting_structure": "a calculated one from the Alexandria database"}, "values": {"energy_to_exchange_two_nearby_atoms_eV": -0.36}, "ground_state": {"method": "r²SCAN", "program": "dft", "energy_above_hull_meV_per_atom": 55, "magnetic_order": "none"}, "notes_on_the_results": {"notes": ["The cheapest pair is Hg1–Zn (4.06 Å), whose exchange takes −0.36 eV. Since that is below zero, the crystal is lower with some atoms exchanged than in this order.", "The mean distance to the atoms that were nearest to each site goes from 2.54 to 2.33 Å with Zn on Hg1's site (4 S) and from 2.40 to 2.60 Å with Hg on Zn's site (4 S).", "The crystal's gap in r²SCAN is 0.38 eV, and the swap leaves no level deep in it, and no free electrons or holes.", "A learned potential (PET-OMat) gave DFT its first guesses, and found no other low minimum by pushing the atoms around this pair, leaving aside any in which it goes back. Also relaxed: Hg2–Zn (3.96 Å), 0.01 eV higher.", "The remaining notes are on the crystal's structure and ground state.", "In r²SCAN, a gap as narrow as this crystal's is often half the real one, or less."]}, "run_times": {"this_property": ["The learned potential PET-OMat, relaxations of a supercell with an antisite pair (72 atoms, 2 defect positions): 21 s on 16 vCPUs (AMD EPYC).", "r²SCAN relaxation in a fixed cell, 3 runs (72 atoms, 12 k-points): from 72 s to 1.8 min (both of those: 4 steps) on 16 vCPUs (Intel Xeon), summing to 4.4 min.", "r²SCAN single point, 6 runs (72 atoms): from 1.7 min (12 k-points, spin-polarised) to 3.5 min (36 k-points) on 16 vCPUs (Intel Xeon), summing to 14 min.", "r²SCAN single point, 2 runs (6 atoms): 6 s (144 k-points) and 16 s (432 k-points) on 4 vCPUs (Intel Xeon).", "Together these used 5.0 vCPU-hours.", "Its runs, timed or not, include those on the perfect crystal."]}}